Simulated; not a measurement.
{"formula": "Ca4HgCdPb2", "space_group": "R-3m", "property": "optical response and colour of a metal", "method": {"name": "r²SCAN", "program": "dft", "known_error": "In our tests on 21 metals, its reflectance near 633 nm missed the measured one by 4 percentage points in the median, but by 19 to 28 in copper, TiN and AuAl₂, and in an earlier test by 38 in VN."}, "notes": ["The spectrum is that of independent particles, without local fields or spin–orbit coupling. The free electrons' damping isn't calculated, but taken as 0.1 eV. The transitions between bands are smeared by 0.1 eV, and their lifetimes, which would smooth peaks and dips, are left out.", "A reflectance is a flat surface's at normal incidence, and the colour is that of its mirror reflection in daylight. They and ε are means over polarisations. The film is free-standing and has that mean ε, and the sunlight is AM1.5G. The sphere is far smaller than the wavelength, and a value for a range is a mean over photon energy. The dip is the lowest clear local minimum from 390 to 750 nm, and its place is only rough.", "The lowest plasmon is taken as the first energy at which ε₁ rises through zero with an ε₂ under 2, or under 5 if that zero is sharp. The strongest peak of energy loss can lie far higher. Over 8 eV ε₁ often grazes zero, so the plasmon can be many eV wide, and another zero could have counted. Its energy hasn't been tested against measurement."], "caution": "The crystal's structure or ground state is in some doubt; see the notes after the results.", "structure": {"cell": {"a": 5.447, "c": 26.66}, "sites": [["Ca", "6c", 0, 0, 0.1238], ["Ca", "6c", 0, 0, 0.374], ["Hg", "3a", 0, 0, 0], ["Cd", "3b", 0, 0, 0.5], ["Pb", "6c", 0, 0, 0.249]], "relaxed_in": "r²SCAN", "starting_structure": "a calculated one from the Alexandria database"}, "values": {"unscreened_plasma_energy_of_free_electrons_eV": 1.53, "polarisation_of_plasmon_and_onset": "none, as they are those of the mean ε", "lowest_plasmon_eV": 9.39, "interband_onset_eV": null, "reflectance_percent": {"450 nm": 48, "550 nm": 62, "633 nm": 71, "650 nm": 71}, "permittivity_at_633_nm": {"ε1": -12, "ε2": 12}, "dip_in_reflectance": {"wavelength_nm": 440, "reflectance_percent": 48}, "interband_ε2": {"0.5 eV": 122, "0.75 eV": 49, "1 eV": 70, "1.25 eV": 41, "1.5 eV": 23, "2 eV": 11, "3 eV": 10, "5 eV": 5.1}, "plasmonic_quality_−ε1/ε2_at_633_nm": 1.0, "colour_CIELAB": {"L*": 83, "a*": 3, "b*": 12, "C*": 12}, "sunlight_absorbed_by_an_opaque_piece_percent": 32, "daylight_through_a_10_nm_film_percent": 38, "width_of_hyperbolic_range_eV": 0.0, "absorption_of_a_small_sphere_in_water_um2_per_um3": {"400 to 700 nm": 25, "700 to 1350 nm": 3.7}, "mean_interband_ε2_from_800_to_2500_nm": 53}, "ground_state": {"method": "r²SCAN", "program": "dft", "energy_above_hull_meV_per_atom": 0, "magnetic_order": "none"}, "notes_on_the_results": {"notes": ["The mean ε₁ first rises through zero at 0.76 eV, but with an ε₂ of 49 that is too damped to count as a plasmon. The lowest zero that is sharp, or has little loss, is the plasmon at 9.39 eV.", "Up to 8 eV, the mean ε₂ of the transitions between bands has local peaks of 5.7 at 5.2 eV and 2.7 at 7.5 eV. It is already over 1 at 0.3 eV, the lowest energy that is looked at, so no onset is given. A clear window, in which it stays under 1 just above the plasmon, is looked for only where the plasmon lies under 5 eV.", "Between 0.5 and 5 eV, a small sphere of it in water absorbs with its most prominent peak at 4.20 eV, where its cross-section for each volume is 98 μm² per μm³ and ε is −2.1 + 4.1i. The sphere's plasmon needs ε₁ near −3.5 and a small ε₂.", "The remaining notes are on the crystal's structure and ground state.", "The ground state's bands, in r²SCAN, touch or overlap only slightly, and that functional can close a real gap.", "Spin–orbit coupling takes the ground state's density of states at the Fermi level from 0.12 to 0.15 per eV per atom."]}, "run_times": {"this_property": ["r²SCAN single point with independent-particle optics (8 atoms, 256 k-points, 137 bands, k·p interpolation between the k-points): 2.1 min on 4 vCPUs (Intel Xeon)."]}}